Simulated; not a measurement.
{"formula": "NiRh6Ir", "space_group": "C2/m", "property": "Bader charges", "method": {"name": "r²SCAN, with Bader's analysis of the density", "program": "our DFT code", "known_error": "In our tests on over 100 crystals, our DFT code's and VASP's mean charges of an element differed by 0.01 e in the median, and by about 0.3 e at most, in perchlorates, where our DFT code's match a calculation with all the electrons."}, "notes": ["Sites are numbered by element in the order of the structure's list, and are given only where an element's atoms differ by 0.05 e or more.", "A Bader charge is not an oxidation state: in a salt it's usually smaller, and in an alloy it also counts how the atoms share the space.", "Our own script averages the atoms' charges, and gives any maximum of the density on a bond between two like atoms of a non-metal or metalloid to those atoms.", "Electrons between the atoms, as in an electride, count as an atom's unless the density has a maximum there.", "The values leave out spin–orbit coupling.", "The remaining notes are on the crystal's structure and ground state.", "r²SCAN can give a metal moments that are too large, or that the real one lacks, and can choose the wrong order."], "caution": "The crystal's structure or ground state is in some doubt; see the notes after the results.", "values": {"mean_charges_e": {"Ni": 0.23, "Rh": -0.01, "Ir": -0.15}, "charges_of_unlike_sites_e": {"Rh1": 0.01, "Rh2": -0.05, "Rh3": -0.01}, "mean_basin_volumes_Å3": {"Ni": 10.5, "Rh": 13.7, "Ir": 15.1}}, "structure": {"cell": {"a": 8.442, "b": 3.777, "c": 7.559, "beta": 116.67}, "sites": [["Ni", "2a", 0, 0, 0], ["Rh", "4i", 0.2467, 0, 0.3712], ["Rh", "4i", 0.2528, 0, 0.8787], ["Rh", "4i", 0.4988, 0, 0.2495], ["Ir", "2c", 0, 0, 0.5]], "relaxed_in": "r²SCAN", "starting_structure": "a calculated one from the Alexandria database"}, "ground_state": {"method": "r²SCAN", "program": "our DFT code", "energy_above_hull_meV_per_atom": 20, "magnetic_order": "antiferromagnetic", "kind_of_order_is_decided_in_this_method": false}, "notes_on_the_results": {"notes": ["The remaining notes are on the crystal's structure and ground state.", "The magnetic order is undecided, since the lowest states are too close to rank with confidence."]}, "run_times": {"this_property": ["Our DFT code, r²SCAN single point with Bader charges (16 atoms, 507 k-points, spin-polarised): 84 s on 16 vCPUs (AMD EPYC)."]}}